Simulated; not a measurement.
{"formula": "Fe2RhBr8", "space_group": "Cm", "property": "relaxed structure and formation energy", "method": {"name": "r²SCAN+U+rVV10 (U = 2.5 eV on Fe)", "program": "dft", "known_error": "On oxides and halides with a U in our tests, it missed measured formation enthalpies by 0.03 eV per atom and volumes by 2% on average. Its competing phases and elements may have used any of our builds. Put on one zero, their energies agreed within 0.13 meV per atom in nine of ten, but about one magnetic run in fifty ended in another state."}, "notes": ["DFT took every step of the relaxation. No distortion of lower symmetry was looked for, except any that an order of spins or orbitals brings, so the crystal may be unstable against one.", "The hull is built from a list of measured and predicted phases of these elements, in the same method. Most of those were relaxed by a learned potential and then loosely by DFT, which in a few left the potential's cell as it was.", "The energies of the metals with a U, and of O₂, F₂ and Cl₂, each have a shift that is fitted to measured formation enthalpies.", "A label such as Fe1 counts that element's sites, in the structure's order.", "The formation energy is relative to Fe's fitted energy, fcc Rh and solid Br₂.", "Our list of phases has no other structure of this formula, so none was compared.", "Its gap is called direct or indirect in the zone of the magnetic cell, which is twice as large as the crystal's primitive cell and folds its bands.", "In our tests on five chlorides and bromides, the gap in r²SCAN with a U was up to 1.5 eV too narrow.", "r²SCAN+U+rVV10 can choose the wrong magnetic order, or give one to a crystal that really has none.", "With a U, an order of the d orbitals can distort a crystal far more than it really does."], "caution": "Some of these results are doubtful; see the notes after them.", "structure": {"cell": {"a": 13.505, "b": 7.492, "c": 6.286, "beta": 90.12}, "sites": [["Fe", "2a", 0, 0, 0], ["Fe", "2a", 0.3256, 0, 0.8423], ["Rh", "2a", 0.1548, 0, 0.4198], ["Br", "2a", 0.3164, 0, 0.231], ["Br", "2a", 0.4934, 0, 0.7449], ["Br", "2a", 0.8351, 0, 0.0893], ["Br", "2a", 0.9931, 0, 0.6185], ["Br", "4b", 0.0859, 0.2385, 0.1778], ["Br", "4b", 0.2249, 0.2327, 0.656]], "relaxed_in": "r²SCAN+U+rVV10 (U = 2.5 eV on Fe)", "before_relaxation": {"source": "a calculated one from the Open Quantum Materials Database", "space_group": "C2/m", "cell": {"a": 12.191, "b": 10.01, "c": 6.333, "beta": 95.87}, "sites": [["Fe", "4i", 0.1895, 0, 0.6427], ["Rh", "2a", 0, 0, 0], ["Br", "4i", 0.175, 0, 0.2668], ["Br", "4i", 0.3742, 0, 0.7533], ["Br", "8j", 0.0884, 0.1784, 0.7931]]}}, "values": {"formation_energy_eV_per_atom": -0.575, "energy_above_hull_meV_per_atom": 98, "band_gap_eV": 1.07, "gap_is_direct": false, "least_direct_gap_eV": 1.11, "density_g_per_cm3": 4.46, "volume_Å3_per_atom": 28.91, "magnetic_order": "antiferromagnetic", "kind_of_order_is_decided_in_this_method": true, "net_moment_μB_per_formula_unit": 0.0, "dimensions_of_bonding": 1, "is_polar": true, "nearest_neighbours_Å": {"Fe–Br": 2.3, "Rh–Br": 2.48}, "neighbours": {"Fe1": "4 Br (1 at 2.30 and 3 at 2.40 Å) [FeBr₄ tetrahedron, angles 96 to 119°]", "Fe2": "4 Br (1 at 2.35, 1 at 2.45 and 2 at 2.50 Å) [FeBr₄ tetrahedron, angles 88 to 116°]", "Rh": "6 Br (2 at 2.48, 1 at 2.49 and 3 at 2.52 Å) [RhBr₆ octahedron]", "Br1, Br4, Br5 and Br6": "1 Fe at 2.40 to 2.50 Å and 1 Rh at 2.48 to 2.52 Å (Fe–Br–Rh 86 to 122°)", "Br2 and Br3": "1 Fe at 2.30 to 2.35 Å"}, "shortest_distances_of_other_pairs_Å": {"Fe–Rh": 3.36}, "lowest_mixture_of_other_formulas": [{"formula": "FeBr3", "space_group": "R-3", "share_of_atoms": 0.364, "formation_energy_eV_per_atom": -0.658, "structure_is_from": "the Materials Project"}, {"formula": "RhBr3", "space_group": "C2/m", "share_of_atoms": 0.364, "formation_energy_eV_per_atom": -0.563, "structure_is_from": "the Materials Project"}, {"formula": "FeBr2", "space_group": "P-3m1", "share_of_atoms": 0.273, "formation_energy_eV_per_atom": -0.838, "structure_is_from": "the Materials Project"}], "energy_above_that_mixture_meV_per_atom": 98}, "notes_on_the_results": {"notes": ["The crystal's relaxation began in space group C2/m with 11 atoms in the primitive cell, and didn't keep that symmetry.", "Through its 4 Br, each Fe shares an edge with 1 Rh, and a corner with 1 Rh. Through its 6 Br, Rh shares edges with 2 Fe, and corners with 2 Fe.", "The strongest bonds, judged by their lengths, form chains, and the shortest contact between those is Br–Br at 3.58 Å.", "Occupations of the d shells' natural orbitals, out of 1 for each spin, with U = 2.5 eV on Fe: Fe2, majority 1.00 × 3, 0.99 × 2 and minority 0.96, 0.12, 0.11, 0.08, 0.05; Fe1, majority 1.00 × 5 and minority 0.30, 0.28, 0.25, 0.14, 0.10.", "The electrons with a U may settle in several states, and this is the lowest that a search found in this cell. The orbitals with a U have less symmetry than the starting structure, and the atoms were free to follow."]}, "run_times": {"relaxation_and_ground_state": ["The learned potential PET-OMat, first guess at the structure, which DFT may not use (11 atoms): 12 s on 4 vCPUs (AMD EPYC).", "r²SCAN+U+rVV10 single point, 26 runs: from 14 s (11 atoms, 24 k-points, light settings) to 60 s (11 atoms, 30 k-points, spin-polarised) on 4 vCPUs (Intel Xeon), summing to 15 min.", "r²SCAN+U+rVV10 single point, 28 runs (spin-polarised): from 8 s (22 atoms, 15 k-points, light settings) to 56 s (22 atoms, 30 k-points, light settings) on 16 vCPUs, summing to 10 min.", "r²SCAN+U+rVV10 search for the lowest filling of the orbitals, 6 runs (spin-polarised, light settings): from 58 s (22 atoms, 4 k-points) to 9.1 min (11 atoms, 9 k-points) on 4 vCPUs (Intel Xeon), summing to 28 min.", "r²SCAN+U+rVV10 relaxation, 14 runs (spin-polarised): from 5 s (11 atoms, 30 k-points, 2 steps) to 2.4 min (22 atoms, 64 k-points, 5 steps) on 16 vCPUs, summing to 9.8 min.", "r²SCAN+U+rVV10 single point with band energies, 2 runs (22 atoms, 64 k-points, spin-polarised): 27 s (bands at 42 k-points) and 75 s (bands at 45 k-points) on 16 vCPUs.", "Together these used 8.7 vCPU-hours."]}}